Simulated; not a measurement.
{"formula": "Y3Al5O12", "space_group": "Ia-3d", "property": "a dopant's or impurity's charge states, levels and formation energy", "of": {"defect": "Ge on Al's site", "site": ["Al", "24d", 0.375, 0, 0.25]}, "series": ["Guests on Al's site in Y3Al5O12 (Ia-3d)", "Ge on Al's site in different crystals"], "results": {"r²SCAN": {"method": {"name": "r²SCAN supercell at one k-point, searched from several starting structures in PBEsol, corrected for its size, and set against HSE06's band edges, with the energies of the states that are stable or nearly so from a larger supercell of 160 atoms", "program": "VASP 6.6.1 for the supercells and the alignment of the band edges, and our DFT code for the host's permittivities, gap in HSE06 and competing phases, with our own scripts for the search, the relaxations and the size correction", "known_error": "As it's run here, 16 levels of single donors were 0.12 eV from measured ones on average, or 39% of their mean depth. It gave no value for 4 more, which may be the harder ones. The tests of the method as it's run here weren't blind: the calculation, and our rules for which values count, were refined after results on those cases had been seen, though nothing was fitted to them. With earlier builds and no larger supercell, a blind test missed our pass mark on 20 donors, whose depths were 0.15 eV from measured ones on average (75% of the mean depth). Formation energies were checked only for 8 interstitial 3d metals in Si, and were 0.43 eV (16%) from measured ones on average, and mostly too low.", "formation_energies": "They are VASP's, all lowered by 0.21 eV, which is our DFT code's difference from it on single points at a charge of +1, each with its own elements. That is because VASP's PAW files here are lighter. At a charge of 0 the shifted energy still lies about 0.18 eV below our DFT code's."}, "values": {"host_band_gap_in_HSE06_eV": 6.25, "stable_charges": null, "transition_levels": [{"charges": "+1/0", "above_valence_band_eV": null, "below_conduction_band_eV": null}, {"charges": "0/-1", "above_valence_band_eV": null, "below_conduction_band_eV": null}], "formation_energy_with_fermi_level_at_valence_band_top_eV": {"+1": -3.48, "0": null, "-1": 7.07}, "formation_energy_with_fermi_level_in_mid_gap_eV": -0.36, "growth_for_these_energies": {"favours_the_defect": "most", "chemical_potentials_from_elements_at_0_K_eV": {"Ge": 0.0, "Al": -4.01}, "in_equilibrium_with": ["elemental Ge", "solid Y₂Ge₂O₇ from the Materials Project", "solid YAlGeO₅ from the Materials Project"]}, "unpaired_electrons": {"+1": 0, "0": 1, "-1": 0}}, "bader_charges": {"method": "Bader's partition of r²SCAN's density in our DFT code, on VASP's structures and spins, in units of e. They are usually much smaller than formal charges.", "by_the_cell's_charge": {"+1": {"guest": 2.43, "atom_that_it_replaces": 2.57, "nearest_neighbours": [{"element": "O", "count": 4, "mean_charge": -1.43, "in_the_perfect_crystal": -1.64}]}, "−1": {"guest": 1.31, "atom_that_it_replaces": 2.57, "nearest_neighbours": [{"element": "O", "count": 4, "mean_charge": -1.48, "in_the_perfect_crystal": -1.64}]}}}, "second_code": {"method": "Our DFT code repeated the stable states in r²SCAN as single points on VASP's structures and spins, with its own PAW files and its own energies of the elements. It then searched each for a lower electronic state, with the spin free and the atoms held. The structures, the band edges, any change in a larger supercell and any hydrogen-like estimate are taken from the first calculation, so those aren't checked. For a localised carrier only the closed shell at its structure was repeated, since its energy is taken from that.", "formation_energy_from_the_elements_in_mid_gap": {"VASP_eV": 3.87, "dft_eV": 3.65, "difference_as_percent": -5.5}, "search_by_charge": {"+1": "It found no state more than 0.05 eV lower.", "−1": "It found no state more than 0.05 eV lower."}}}, "HSE06": {"method": {"name": "HSE06 supercell at one k-point, with the atoms relaxed from where r²SCAN left them after a search in PBEsol, and corrected for its size, with r²SCAN's changes of energy in a larger supercell of 160 atoms", "program": "Our DFT code, after the semilocal runs in VASP 6.6.1, with our own scripts for the search, the relaxations and the size correction", "known_error": "As it's run here, 19 levels of single donors were 0.10 eV from measured ones on average, or 32% of their mean depth. It gave no value for 1 more, which may be the harder ones. The tests of the method as it's run here weren't blind: the calculation, and our rules for which values count, were refined after results on those cases had been seen, though nothing was fitted to them. With an earlier build of VASP, no larger supercell and the atoms held, a blind test missed our pass mark on 20 donors, whose depths were 0.13 eV from measured ones on average (59% of the mean depth)."}, "values": {"host_band_gap_eV": 6.28, "stable_charges": [1, -1], "transition_levels": [{"charges": "+1/-1", "above_valence_band_eV": 5.38, "below_conduction_band_eV": 0.9}]}}, "DD-RSH-CAM": {"method": {"name": "DD-RSH-CAM supercell at one k-point, with the atoms relaxed from where r²SCAN left them after a search in PBEsol, and corrected for its size, with r²SCAN's changes of energy in a larger supercell of 160 atoms", "program": "Our DFT code, after the semilocal runs in VASP 6.6.1, with our own scripts for the search, the relaxations and the size correction", "known_error": "As it's run here, 20 levels of single donors were 0.15 eV from measured ones on average, or 50% of their mean depth, and mostly too deep. The tests of the method as it's run here weren't blind: the calculation, and our rules for which values count, were refined after results on those cases had been seen, though nothing was fitted to them. With an earlier build of VASP, no larger supercell and the atoms held, a blind test missed our pass mark on 17 donors, whose depths were 0.19 eV from measured ones on average (79% of the mean depth)."}, "values": {"host_band_gap_eV": 8.08, "stable_charges": [1, -1], "transition_levels": [{"charges": "+1/-1", "above_valence_band_eV": 6.76, "below_conduction_band_eV": 1.32}]}}}, "agreement": "The functionals HSE06 and DD-RSH-CAM agree that this defect can turn positive (a donor level) or negative (an acceptor level), and that it is stable at a charge of +1 and −1. A level counts here however deep it is, and needn't dope the crystal. The defect has no settled list of charges in r²SCAN. The one level that can be compared is (+1/−1): HSE06 and DD-RSH-CAM put it 86% and 84% of the way up their gaps, and differ by 2% of the gap. Levels that aren't settled in r²SCAN are left out of this comparison, and may differ more. These results aren't independent: the hybrids start from r²SCAN's structures and spins, or from each other's, and try no other charge, and r²SCAN takes HSE06's band edges.", "formation_energy_from_the_elements_in_mid_gap": {"about": "The guest comes from its element at 0 K, and any atom that it replaces returns to its own, so no compound limits their chemical potentials. The Fermi level is in the middle of HSE06's gap, and each method has its own lowest charge there. The elements have r²SCAN's structures and magnetic orders in each method, but for weak moments and moves worth under 0.05 eV, and any change that r²SCAN found in a larger supercell is added in each. Unless it's noted otherwise, the r²SCAN and rev-vdW-DF2 values are VASP's, shifted by our DFT code's difference from it on single points in r²SCAN. The HSE06 value comes from the same code and supercells as its levels, with no dispersion forces. The rev-vdW-DF2 value comes from single points in VASP on r²SCAN's structures and spins, at each charge within 0.5 eV of the lowest in r²SCAN. HSE06's and rev-vdW-DF2's formation energies haven't been checked against measurements. The shift of VASP's values is 0.21 eV downwards.", "r²SCAN": {"program": "VASP, shifted towards our DFT code", "charge": 1, "energy_eV": 3.65}, "HSE06": {"program": "our DFT code", "charge": 1, "energy_eV": 3.5, "by_charge_with_fermi_level_at_valence_band_top_eV": {"+1": 0.36, "−1": 11.13}}, "rev-vdW-DF2": {"program": "VASP, shifted towards our DFT code", "charge": 1, "energy_eV": 3.67}, "agreement": {"on_the_sign": "they agree", "spread_eV": 0.17, "spread_as_percent_of_the_mean_size": 5}}, "explaining_quantities": {"about": "These are for the first supercell, and the charges that came out stable, except those whose energy is only an estimate. Each functional relaxes from the last one's structure, and stops once it's predicted to gain under 8 meV more (16 in r²SCAN, after its first step), so distances may be a few hundredths of an Å off its own minimum, or still the last one's. One k-point can split bonds that should be equal, by as much as 6% for a soft centre in a narrow gap, and so a splitting of that size doesn't show a real distortion. A guest's move off its site may be false too. Orbitals are Kohn–Sham ones at the supercell's one k-point, which misses the band edges, and count from that functional's own valence-band top with no correction for the cell's charge, so they aren't transition levels. The nearest atoms needn't all be bonded.", "host_band_edges_on_r²SCAN's_structure_with_the_mean_potentials_aligned": {"r²SCAN": {"valence_band_top_eV": 0.0, "conduction_band_bottom_eV": 5.12}, "HSE06": {"valence_band_top_eV": -0.83, "conduction_band_bottom_eV": 5.42}}, "host_static_permittivity_in_r²SCAN_principal_values": [11.2, 11.2, 11.2], "r²SCAN": {"moments_and_shares": "within VASP's atomic spheres", "nearest_atoms_of_the_replaced_atom_Å": {"O": [1.77, 1.77, 1.77, 1.77]}, "by_charge": {"+1": {"is_settled": false, "no_atom_moved_in_this_functional": true, "nearest_atoms_Å": {"O": [1.78, 1.78, 1.78, 1.78]}, "guest_off_its_site_Å": 0.0, "largest_move_of_a_host_atom_Å": 0.06, "the_cell's_moment_μB": 0, "highest_filled_orbital": {"eV": -0.13, "percent_on_the_guest": 0}, "lowest_empty_orbital": {"eV": 5.31, "percent_on_the_guest": 0}}, "0": {"is_settled": false, "nearest_atoms_Å": {"O": [1.9, 1.91, 1.91, 1.92]}, "guest_off_its_site_Å": 0.03, "largest_move_of_a_host_atom_Å": 0.18, "percent_of_the_trapped_carrier_on_the_guest": 33}, "-1": {"is_settled": false, "nearest_atoms_Å": {"O": [2.0, 2.0, 2.01, 2.15]}, "guest_off_its_site_Å": 0.32, "largest_move_of_a_host_atom_Å": 0.59, "the_cell's_moment_μB": 0, "highest_filled_orbital": {"eV": 3.25, "percent_on_the_guest": 34}, "lowest_empty_orbital": {"eV": 5.44, "percent_on_the_guest": 2}}}}, "HSE06": {"moments_and_shares": "Hirshfeld's and Voronoi's, in our DFT code", "nearest_atoms_of_the_replaced_atom_Å": {"O": [1.77, 1.77, 1.77, 1.77]}, "by_charge": {"+1": {"nearest_atoms_Å": {"O": [1.75, 1.75, 1.75, 1.75]}, "guest_off_its_site_Å": 0.0, "largest_move_of_a_host_atom_Å": 0.06, "the_cell's_moment_μB": 0, "highest_filled_orbital": {"eV": -0.14, "percent_on_the_guest": 0}, "lowest_empty_orbital": {"eV": 6.5, "percent_on_the_guest": 0}}, "-1": {"nearest_atoms_Å": {"O": [1.98, 1.98, 1.99, 2.18]}, "guest_off_its_site_Å": 0.31, "largest_move_of_a_host_atom_Å": 0.61, "the_cell's_moment_μB": 0, "highest_filled_orbital": {"eV": 3.65, "percent_on_the_guest": 35}, "lowest_empty_orbital": {"eV": 6.6, "percent_on_the_guest": 2}}}}, "DD-RSH-CAM": {"moments_and_shares": "Hirshfeld's and Voronoi's, in our DFT code", "nearest_atoms_of_the_replaced_atom_Å": {"O": [1.76, 1.76, 1.76, 1.76]}, "by_charge": {"+1": {"nearest_atoms_Å": {"O": [1.75, 1.75, 1.75, 1.75]}, "guest_off_its_site_Å": 0.0, "largest_move_of_a_host_atom_Å": 0.06, "the_cell's_moment_μB": 0, "highest_filled_orbital": {"eV": -0.13, "percent_on_the_guest": 0}, "lowest_empty_orbital": {"eV": 8.33, "percent_on_the_guest": 0}}, "-1": {"nearest_atoms_Å": {"O": [1.91, 1.92, 1.94, 2.32]}, "guest_off_its_site_Å": 0.28, "largest_move_of_a_host_atom_Å": 0.71, "the_cell's_moment_μB": 0, "highest_filled_orbital": {"eV": 4.16, "percent_on_the_guest": 40}, "lowest_empty_orbital": {"eV": 8.41, "percent_on_the_guest": 2}}}}}, "structure": {"host": {"relaxed_in": "r²SCAN", "relaxed_by": "our DFT code", "cell": {"a": 12.01}, "sites": [["Y", "24c", 0.125, 0, 0.25], ["Al", "16a", 0, 0, 0], ["Al", "24d", 0.375, 0, 0.25], ["O", "96h", 0.0307, 0.0504, 0.649]], "starting_structure": "a measured one from the Crystallography Open Database"}, "defect_in_r²SCAN": {"supercell_vectors_Å": [[6.005, 6.005, -6.005], [6.005, 6.005, 6.005], [6.005, -6.005, -6.005]], "the_16_nearest_atoms_from_the_guest_by_charge_Å": {"+1, not settled": [["O", -1.13, -1.22, 0.61], ["O", 1.13, -0.61, -1.22], ["O", 1.13, 0.61, 1.22], ["O", -1.13, 1.22, -0.61], ["Y", 3.05, 0.0, 0.0], ["Y", -3.05, 0.0, 0.0], ["O", -0.89, -2.62, -1.78], ["O", 0.89, 1.78, -2.62], ["O", -0.89, 2.62, 1.78], ["O", 0.89, -1.78, 2.63], ["Al", -1.51, -3.04, -0.02], ["Al", 1.5, 0.02, -3.04], ["Al", 1.5, -0.02, 3.05], ["Al", -1.51, 3.05, 0.02], ["O", 2.71, -2.39, 0.36], ["O", -2.71, 0.36, 2.39]], "0, not settled": [["O", 1.24, -0.69, -1.27], ["O", -1.25, -1.29, 0.65], ["O", -1.27, 1.25, -0.71], ["O", 1.29, 0.66, 1.26], ["Y", -3.04, -0.02, -0.02], ["Y", 3.05, -0.02, -0.02], ["O", -0.9, 2.6, 1.75], ["O", 0.91, -1.79, 2.61], ["O", 0.9, 1.75, -2.64], ["O", -0.9, -2.64, -1.79], ["Al", -1.53, 3.01, -0.02], ["Al", 1.53, -0.01, 3.02], ["Al", 1.52, -0.02, -3.04], ["Al", -1.52, -3.05, -0.02], ["O", -0.28, 0.35, 3.58], ["O", 0.28, 3.57, -0.38]], "-1, not settled": [["O", 1.25, 1.05, 1.16], ["O", 1.32, -0.32, -1.48], ["O", -1.19, 1.46, -0.7], ["O", -1.71, -1.05, 0.77], ["Y", 2.96, 0.33, -0.12], ["O", 0.82, -1.46, 2.54], ["O", -1.0, -2.3, -1.83], ["Y", -3.09, 0.32, -0.09], ["Al", -1.67, -2.74, -0.05], ["Al", 1.45, 0.31, 2.91], ["O", 0.17, -3.29, 0.3], ["Al", 1.41, -2.68, 1.4], ["Y", 1.42, -2.64, -1.59], ["O", 2.65, -2.11, 0.29], ["O", -0.97, 2.92, 1.69], ["Al", 1.5, 0.3, -3.17]]}}}, "notes": {"on all the methods": ["Charges from +1 to −1 were calculated, in a supercell of 80 atoms whose images lie 10.4 Å apart. There, at one mean-value k-point, away from Γ, VASP relaxed 31 defect structures with PBEsol, and then, with r²SCAN, the best at each charge that the defect held. A relaxation stops, often at its first step in the second functional, once it is predicted to gain under 4 meV more in the first or 8 meV in the second (16 after its first step), and that gain is counted. One that runs out of steps may have up to 50 meV left. The size correction (after Kumagai and Oba) uses a static permittivity of 11.2. Of the structures in PBEsol, 8 began from random distortions on the reported site, at charges of +1 and −1. Where PBEsol left other forms near the best there, the lowest few were relaxed in r²SCAN too. Last, two in PBEsol began from the best structure of a nearby charge. That stage found no clearly lower state that is counted. Each of two sites of Al had its own search through the charges. The numbers here are for the site Al2, on which the defect costs least in r²SCAN, to within 0.05 eV, at a charge of 0.", "The levels on the other site are only for information, and are from r²SCAN's energies in the first supercell, counted from HSE06's valence-band top. On Al1 it costs 0.07 eV more in mid-gap, and has (+1/0) at 5.09 eV; (0/−1) unsettled at 5.47 eV.", "Only the nearest neighbours are listed, so longer bonds may be left out.", "An element's sites are numbered in the order in which the structure lists them.", "Every value leaves out spin–orbit coupling, which in r²SCAN hardly changes the host's gap.", "The host was relaxed with its symmetry kept. On a coarser k-mesh that both codes took, VASP's gap with the supercell's PAW files differs from our DFT code's in HSE06 by +0.012 eV (+0.2%).", "DD-RSH-CAM's share of exact exchange comes from the electronic permittivity in r²SCAN, and wasn't made self-consistent. Fitted to the screening in the random-phase approximation on r²SCAN's bands, its inverse range is 1.45 Å⁻¹.", "The search can still miss a lower structure. In 91 settled defects of a random sample, twelve further random starting structures at each charge that they held lowered the least energy at some Fermi level by over 0.1 eV in 11, in r²SCAN's first supercell. The median of those falls was 0.4 eV (17% of the gap), and the largest 1.9 eV. Counting unstable charges too, 27 of 424 states fell by over 0.1 eV. This record's values include no such further random structures.", "To scale any error here, 0.1 eV is 1.6% of this crystal's gap in HSE06. The tests and other runs of ours that the methods' notes cite mostly used earlier builds of the programs."], "on r²SCAN": ["Aligned by the mean electrostatic potential, HSE06's valence-band top lies 0.83 eV below r²SCAN's, and its conduction-band bottom 0.31 eV above r²SCAN's, whose gap is 5.12 eV with the supercell's settings. Unless it is said below, a deep level stays put while those edges move, so its depth changes by that edge's shift.", "With r²SCAN, VASP also relaxed the states that are stable or nearly so in a larger supercell, of 160 atoms whose images lie 12.0 Å apart, and corrected them likewise. That changed their energies by 0.00 eV at +1, −0.06 eV at 0 with the electron trapped and −0.10 eV at −1. The results include those changes, while the structures are the first cell's. Any other charge takes the change of the nearest one that was repeated without a trapped carrier. Counting from the valence-band top, the first cell alone gave (+1/0) at 4.99 eV; (0/−1) unsettled at 5.66 eV. Not all of that is settled.", "The charges' crossing (+1/−1) lies 5.28 eV above the valence-band top.", "At a charge of +1, it has 4 O at 1.78 Å, where Al had 4 O at 1.77 Å. At a charge of −1, it has 4 O at 2.00 to 2.15 Å, where Al had 4 O at 1.77 Å, and lies 0.3 Å off the site. At a charge of 0 the defect has the localised electron. 33% of its orbital is on one Ge, with 53% in all on four O nearby. The Ge's 4 bonds to O, of 1.78 Å, lengthen by 0.13 Å.", "The following capture's numbers are only for information, and aren't settled, since the energy of one of its two charges isn't. At a charge of 0 the defect can capture a hole from the valence-band top, which frees 4.93 eV. The atoms then move, by 1.7 amu^½ Å in mass-weighted distance, and give 1.96 eV to phonons, so the emission peaks at 2.97 eV. That relaxation includes its change of +0.20 eV from the first supercell to the larger one in r²SCAN. Of the first supercell's 1.76 eV, 0.42 eV is the correction for the cell's size, mostly for the ions' polarisation beyond it. The motion and its forces are only those within the cell. By the forces that set off that motion, the phonons' mean energy is 76 meV, and so the Huang–Rhys factor is 26. That makes the band 0.91 eV wide at half its height in the cold, and 0.96 eV at 300 K. The two states' parabolas cross 1.1 eV up, which is the classical barrier to capture without light. Any error in HSE06's gap passes into these energies.", "At a charge of 0 the electron is loosely trapped. In our tests such ones came out up to 1.1 eV deeper than in HSE06, so that charge's energy and levels aren't settled.", "These numbers aren't settled, and are only for information. The charges that came out stable are +1, 0 and −1. With the Fermi level at the valence-band top, the formation energy came out at 1.44 eV at a charge of 0. A localised carrier's energy is from an orbital of the distorted cell without it, and moves with its band edge from r²SCAN to HSE06. Counted from the valence-band top, the runs put the level (+1/0) at 4.93 eV and the level (0/−1) at 5.63 eV.", "O₂ is taken as no richer than at 1000 K and 1 bar, and all else is at 0 K. With the Fermi level less than 3.48 eV above the valence-band top its energy is below zero, so it would form until it had pushed the Fermi level back.", "HSE06 often makes so wide a gap too narrow, by a few tenths of an eV or, in the widest, by over 2 eV, so levels may lie further from one edge or both than is given, and one just inside the true gap may be missed. The edges' error also passes into the formation energies of charged states, and of those with a shallow or localised carrier.", "The chemical potentials rest on energies at 0 K in r²SCAN, by our DFT code, of the elements, the host and any competing phases, each relaxed within its symmetry and searched for lower magnetic states in small cells. Those phases were picked from lists of known and predicted crystals by earlier calculations and learned potentials' estimates, so one may have been missed. Unmeasured cells that seem to be only the host with a little of the guest weren't counted."], "on HSE06": ["Our DFT code then relaxed the perfect cell and four of the defect's structures in HSE06, on the same lattice. The perfect cell's atoms moved by up to 0.01 Å, which gained 0.02 eV, and the defect's structures were given the same moves beforehand. The valence-band top and the gap of 6.28 eV are HSE06's by our DFT code for the crystal's own cell, whose atoms were relaxed likewise, but on a k-mesh and with its symmetry kept. That widened the gap by 0.03 eV.", "At each structure's end our DFT code searched for a lower electronic state, with the net spin free. The atoms were held in that search, so it can miss a state that is lower only once they have moved. For the states that count it found none more than 0.03 eV lower.", "With r²SCAN, VASP also relaxed the states that are stable or nearly so in a larger supercell, of 160 atoms whose images lie 12.0 Å apart, and corrected them likewise. That changed their energies by 0.00 eV at +1, −0.06 eV at 0 and −0.10 eV at −1. HSE06 wasn't run in that cell, and its energies at those charges are given the same changes. Any other charge takes the change of the nearest one that was repeated without a trapped carrier. Where its own electron is spread and not trapped, that state takes the change of the one without it.", "As the Fermi level rises through the gap, the defect's charge goes from +1 to −1. (+1/−1) lies 5.38 eV above the valence-band top and 0.90 eV below the conduction-band bottom. It takes more than one electron at once (negative U), and there the charge 0 lies 0.37 eV higher.", "Counting from the valence-band top, the study from r²SCAN's energies, in HSE06's gap of 6.25 eV on r²SCAN's structure, has (+1/0) at 4.93 eV; (0/−1) unsettled at 5.63 eV. That study's energy at a charge of 0 isn't plain r²SCAN's, whose self-interaction tends to spread a carrier. The trapped electron's energy is taken from its orbital, as calculated in the same structure without that carrier. Not all of that study's levels are settled.", "At a charge of +1, it has 4 O at 1.75 Å, where Al had 4 O at 1.77 Å. At a charge of −1, it has 4 O at 1.98 to 2.18 Å, where Al had 4 O at 1.77 Å, and lies 0.3 Å off the site.", "The defect's own relaxation in HSE06 gained 0.04 eV at +1, 0.04 eV at 0 and 0.02 eV at −1. With self-interaction taken out, the study in r²SCAN traps an electron 1.33 eV from the conduction-band bottom, at a charge of 0. Methods can differ by half an eV or more on such a carrier, even on one structure.", "The following capture's numbers are only for information, and aren't settled, since one of its two states isn't counted as stable. At a charge of −1 the defect can capture a hole from the valence-band top, which frees 5.02 eV. The atoms then move, by 2.3 amu^½ Å in mass-weighted distance, and give 1.62 eV to phonons, so the emission peaks at 3.40 eV. Of that relaxation, 0.41 eV is the correction for the cell's size, mostly for the ions' polarisation beyond it. The motion and its forces are only those within the cell. By the forces that set off that motion, the phonons' mean energy is 65 meV, and so the Huang–Rhys factor is 25. That makes the band 0.77 eV wide at half its height in the cold, and 0.83 eV at 300 K. The two states' parabolas cross 1.8 eV up, which is the classical barrier to capture without light. Any error in HSE06's gap passes into these energies. This capture is at the level (0/−1), 5.02 eV above the valence-band top and 1.27 eV below the conduction-band bottom. That isn't among the levels above, since the state at a charge of 0 misses being stable by 0.37 eV where it comes nearest. In that state, with one unpaired electron and 65% of the atoms' spin on one Ge and two O, it has 4 O at 1.84 to 1.93 Å, where Al had 4 O at 1.77 Å.", "HSE06 often makes so wide a gap too narrow, by a few tenths of an eV or, in the widest, by over 2 eV, so levels may lie further from one edge or both than is given, and one just inside the true gap may be missed."], "on DD-RSH-CAM": ["Our DFT code then relaxed the perfect cell and four of the defect's structures in DD-RSH-CAM, on the same lattice. The perfect cell's atoms moved by up to 0.02 Å, which gained 0.08 eV, and the defect's structures were given the same moves beforehand. The valence-band top and the gap of 8.08 eV are DD-RSH-CAM's by our DFT code for the crystal's own cell, whose atoms were relaxed likewise, but on a k-mesh and with its symmetry kept. That widened the gap by 0.01 eV. DD-RSH-CAM's share of exact exchange falls from 100% at short range to 29% at long range, which is the inverse of the crystal's electronic permittivity, and is half way between at 0.3 Å.", "At each structure's end our DFT code searched for a lower electronic state, with the net spin free. The atoms were held in that search, so it can miss a state that is lower only once they have moved. For the states that count it found none more than 0.03 eV lower.", "With r²SCAN, VASP also relaxed the states that are stable or nearly so in a larger supercell, of 160 atoms whose images lie 12.0 Å apart, and corrected them likewise. That changed their energies by 0.00 eV at +1, −0.06 eV at 0 and −0.10 eV at −1. DD-RSH-CAM wasn't run in that cell, and its energies at those charges are given the same changes. Any other charge takes the change of the nearest one that was repeated without a trapped carrier. Where its own electron is spread and not trapped, that state takes the change of the one without it.", "As the Fermi level rises through the gap, the defect's charge goes from +1 to −1. (+1/−1) lies 6.76 eV above the valence-band top and 1.32 eV below the conduction-band bottom. It takes more than one electron at once (negative U), and there the charge 0 lies 0.41 eV higher.", "Counting from the valence-band top, the study from r²SCAN's energies, in HSE06's gap of 6.3 eV, has (+1/0) at 4.93 eV; (0/−1) unsettled at 5.63 eV. That puts (+1/0) 1.33 eV below HSE06's conduction-band bottom. That study's energy at a charge of 0 isn't plain r²SCAN's, whose self-interaction tends to spread a carrier. The trapped electron's energy is taken from its orbital, as calculated in the same structure without that carrier. Not all of that study's levels are settled.", "At a charge of +1, it has 4 O at 1.75 Å, where Al had 4 O at 1.76 Å. At a charge of −1, it has 4 O at 1.91 to 2.32 Å, where Al had 4 O at 1.76 Å, and lies 0.3 Å off the site, and one O atom has moved 0.7 Å away from the defect's site.", "The defect's own relaxation in DD-RSH-CAM gained 0.06 eV at +1, 0.07 eV at 0 and 0.08 eV at −1. With self-interaction taken out, the study in r²SCAN traps an electron 1.33 eV from the conduction-band bottom, at a charge of 0. Methods can differ by half an eV or more on such a carrier, even on one structure.", "The following capture's numbers are only for information, and aren't settled, since one of its two states isn't counted as stable. At a charge of −1 the defect can capture a hole from the valence-band top, which frees 6.35 eV. The atoms then move, by 2.6 amu^½ Å in mass-weighted distance, and give 1.79 eV to phonons, so the emission peaks at 4.56 eV. Of that relaxation, 0.42 eV is the correction for the cell's size, mostly for the ions' polarisation beyond it. The motion and its forces are only those within the cell. By the forces that set off that motion, the phonons' mean energy is 64 meV, and so the Huang–Rhys factor is 28. That makes the band 0.80 eV wide at half its height in the cold, and 0.87 eV at 300 K. The two states' parabolas cross 2.9 eV up, which is the classical barrier to capture without light. Any error in DD-RSH-CAM's gap passes into these energies. This capture is at the level (0/−1), 6.35 eV above the valence-band top and 1.73 eV below the conduction-band bottom. That isn't among the levels above, since the state at a charge of 0 misses being stable by 0.41 eV where it comes nearest. In that state, with one unpaired electron and 67% of the atoms' spin on one Ge and two O, it has 4 O at 1.83 to 1.92 Å, where Al had 4 O at 1.76 Å.", "In our tests on oxides of Zn, Cd or main-group metals, DD-RSH-CAM's gap was usually wider than the measured one, in nine of them by 0.7 eV on average. So this gap may be too wide, and levels may lie nearer one edge or both than is given."]}, "run_times": ["HSE06 single point, with a search for lower states, in our DFT code, 2 runs (80 atoms): 205 to 342 s each on 8 vCPUs (AMD EPYC, Intel Xeon).", "HSE06 relaxation, with a search for lower states, in our DFT code, 5 runs (80 atoms): 130 to 2,156 s each on 8 vCPUs (AMD EPYC, Intel Xeon).", "HSE06 band edges of the host in our DFT code (80 atoms): 66 s on 16 vCPUs (AMD EPYC).", "HSE06 relaxation of the host's own cell in our DFT code (80 atoms): 94 s on 8 vCPUs (AMD EPYC).", "HSE06 band edges of the host in our DFT code (80 atoms): 434 s on 8 vCPUs (Intel Xeon).", "DD-RSH-CAM single point, with a search for lower states, in our DFT code, 2 runs (80 atoms): 325 to 562 s each on 8 vCPUs (AMD EPYC, Intel Xeon).", "DD-RSH-CAM relaxation, with a search for lower states, in our DFT code, 5 runs (80 atoms): 237 to 2,236 s each on 8 vCPUs (AMD EPYC, Intel Xeon).", "DD-RSH-CAM band edges of the host in our DFT code (80 atoms): 80 s on 16 vCPUs (AMD EPYC).", "DD-RSH-CAM relaxation of the host's own cell in our DFT code (80 atoms): 570 s on 8 vCPUs (Intel Xeon).", "DD-RSH-CAM band edges of the host in our DFT code (80 atoms): 540 s on 8 vCPUs (Intel Xeon).", "HSE06 single point of a reference in our DFT code, 2 runs (1 to 2 atoms): 11 to 20 s each on 8 vCPUs (AMD EPYC).", "r²SCAN single point, with a search for lower states, in our DFT code, 4 runs (80 atoms): 32 to 104 s each on 8 vCPUs (AMD EPYC, Intel Xeon).", "r²SCAN single point of a reference in our DFT code, 2 runs (1 to 2 atoms): 3 to 4 s each on 8 vCPUs (AMD EPYC)."]}